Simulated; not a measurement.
{"formula": "BaMgPdAg", "space_group": "R3m", "property": "plasma frequency and Fermi velocity", "method": {"name": "r²SCAN", "program": "The DFT code and BoltzTraP2 26.3.1", "known_error": "In our tests on 28 metals, its plasma frequencies missed the measured ones by 13% in the median and were mostly too high, most of all in the magnets Fe and FeSn, at 1.7 and 2.6 times the measured."}, "notes": ["BoltzTraP2 interpolated the bands from 550 irreducible k-points. The sums over the Fermi surface are at 300 K, without spin–orbit coupling. The plasma frequency is Drude's, unscreened. All electrons are taken to have one mean free path λ, which isn't calculated. Correlations that make electrons heavier are left out."], "values": {"plasma_frequency_eV": 4.25, "rms_fermi_velocity_1e5_m_per_s": 7.32, "resistivity_times_mean_free_path_1e-16_ohm_m2": 21.0, "lowest_plasma_frequency_eV": 3.0, "highest_plasma_frequency_eV": 4.75, "resistivity_times_mean_free_path_along_best_axis_1e-16_ohm_m2": 18.0, "resistivity_times_mean_free_path_along_worst_axis_1e-16_ohm_m2": 31.6}, "structure": {"cell": {"a": 4.684, "c": 16.92}, "sites": [["Ba", "3a", 0, 0, 0], ["Mg", "3a", 0, 0, 0.4921], ["Pd", "3a", 0, 0, 0.8053], ["Ag", "3a", 0, 0, 0.1974]], "relaxed_in": "r²SCAN", "starting_structure": "a calculated one from the Alexandria database"}, "ground_state": {"method": "r²SCAN", "program": "dft", "energy_above_hull_meV_per_atom": 59, "magnetic_order": "none"}, "notes_on_the_results": {"notes": ["The plasma frequency is 4.75 eV in the ab plane and 3.00 along c, with a root mean square of 4.25. On their own k-mesh, these sums have 0.35 states per eV and atom at the Fermi level.", "The resistivity times λ is 18.0 × 10⁻¹⁶ Ω m² in the ab plane and 31.6 along c, with a harmonic mean of 21.0."]}, "run_times": {"this_property": ["r²SCAN single point with band energies, 4 runs (4 atoms, 500 k-points): from 16 s (bands at 80 k-points) to 39 s (bands at 320 k-points) on 4 vCPUs (Intel Xeon), summing to 99 s.", "r²SCAN single point with band energies (4 atoms, 500 k-points, bands at 550 k-points): 10 s on 16 vCPUs (AMD EPYC).", "BoltzTraP2, band interpolation and Boltzmann transport, 3 runs (4 atoms, 3 bands): from 7 s (80 irreducible k-points) to 12 s (550 irreducible k-points) on 4 vCPUs (Intel Xeon), summing to 27 s.", "Together these used 11 vCPU-minutes."]}}